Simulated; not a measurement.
{"series": "ZrO2 with n Sr on cation sites and n anion vacancies, in a cell of 32 formula units, as a (001) film at 0% strain", "what_changes": "the number n", "about": "These values are gathered from the members' own records, and the series may have further members that aren't given here. A pair of members is compared in the methods that have both. The methods disagree on it if two put it in opposite orders, each by more than any stated margin, and it's otherwise too close to tell if one is within that margin. Signs are counted likewise. A percentage is null where the mean size is within the margin. Agreement between methods doesn't show that they're right.", "quantities": [{"quantity": "the monoclinic (P2₁/c) phase's energy over that of the polar phase in the film's named orientation, in meV per formula unit", "methods_and_checks": ["DFT, from structures that the learned potential PET-MAD proposed. Each semilocal functional has its own relaxations, and any other method is a single point on those of r²SCAN+rVV10. A film is a bulk cell, strained from its own composition's stress-free polar phase. This phase takes its lowest orientation on that plane in r²SCAN+rVV10, while the polar one that it's set against isn't turned. The other methods mostly keep that orientation, which needn't be their lowest. The nearest checks against measurements follow, for r²SCAN+rVV10. The tetragonal phase's energy over the monoclinic's at 0 K, against the heats of that change in hot HfO2 and ZrO2: 28% too high on 2 values (mark 30%); the change is 98% off. This missed our marks. Whether the dopants with which one lab found a high remanent polarisation (Y, La, Sr, Ba, Nd, Sm and Er) favour polar over monoclinic HfO2, at 6.25%, more than those with a low one (Al, Ga, In, Mg, Co and Ni): 42 of 42 pairs go the right way. This met our marks. The order within either group wasn't tested. Which way HfO2's phases move with more Y, Sr, Ba, Mg or Ce, against experiment: 5 of 6 go the right way. This met our marks. The wrong one is Mg's."], "members": [{"member": "n = 0 (Zr32O64)", "r²SCAN+rVV10": -30.3, "r²SCAN": -43.7, "PBEsol": -47.5, "LDA": -35.6, "HSE06": -52.7, "RPA@r²SCAN": -34.1}, {"member": "n = 1 (Zr31SrO63)", "r²SCAN+rVV10": -18.2, "r²SCAN": -31.3, "PBEsol": -34.5, "LDA": -22.4, "HSE06": -41.2}, {"member": "n = 2 (Zr30Sr2O62)", "r²SCAN": -3.9, "PBEsol": -8.8, "LDA": 3.2, "HSE06": -14.3}]}, {"quantity": "the tetragonal (P4₂/nmc) phase's energy over that of the polar phase in the film's named orientation, in meV per formula unit", "methods_and_checks": ["DFT, from structures that the learned potential PET-MAD proposed. Each semilocal functional has its own relaxations, and any other method is a single point on those of r²SCAN+rVV10. A film is a bulk cell, strained from its own composition's stress-free polar phase. This phase takes its lowest orientation on that plane in r²SCAN+rVV10, while the polar one that it's set against isn't turned. The other methods mostly keep that orientation, which needn't be their lowest. The nearest checks against measurements follow, for r²SCAN+rVV10. The tetragonal phase's energy over the monoclinic's at 0 K, against the heats of that change in hot HfO2 and ZrO2: 28% too high on 2 values (mark 30%); the change is 98% off. This missed our marks. Whether the dopants with which one lab found a high remanent polarisation (Y, La, Sr, Ba, Nd, Sm and Er) favour polar over monoclinic HfO2, at 6.25%, more than those with a low one (Al, Ga, In, Mg, Co and Ni): 42 of 42 pairs go the right way. This met our marks. The order within either group wasn't tested. Which way HfO2's phases move with more Y, Sr, Ba, Mg or Ce, against experiment: 5 of 6 go the right way. This met our marks. The wrong one is Mg's."], "members": [{"member": "n = 0 (Zr32O64)", "r²SCAN+rVV10": 32.5, "r²SCAN": 34.5, "PBEsol": 32.9, "LDA": 22.7, "HSE06": 37.0, "RPA@r²SCAN": 35.2}, {"member": "n = 1 (Zr31SrO63)", "note": "Its own record lists a doubt. Of the Hf and Zr that could have eight bonds in the tetragonal cell, fewer keep them in r²SCAN (44%) and PBEsol (44%) than in r²SCAN+rVV10 (92%). So that cell has distorted there, and part of the difference between the functionals is one of structure.", "r²SCAN+rVV10": 25.5, "PBEsol": 22.9, "LDA": 14.9, "HSE06": 28.8}, {"member": "n = 2 (Zr30Sr2O62)", "note": "Its own record lists a doubt. The cell that is listed as tetragonal is so only on average. It has distorted with the cell's own period, and only 44% of the Hf and Zr that could have eight bonds keep them. An undistorted tetragonal phase would lie higher.", "r²SCAN": 0.5, "PBEsol": -2.6, "LDA": -13.9, "HSE06": -0.8}]}, {"quantity": "the best-oriented polar phase's energy over that of the polar phase in the film's named orientation, in meV per formula unit", "methods_and_checks": ["DFT, from structures that the learned potential PET-MAD proposed. Each semilocal functional has its own relaxations, and any other method is a single point on those of r²SCAN+rVV10. A film is a bulk cell, strained from its own composition's stress-free polar phase. This phase takes its lowest orientation on that plane in r²SCAN+rVV10, while the polar one that it's set against isn't turned. The other methods mostly keep that orientation, which needn't be their lowest. The nearest checks against measurements follow, for r²SCAN+rVV10. The tetragonal phase's energy over the monoclinic's at 0 K, against the heats of that change in hot HfO2 and ZrO2: 28% too high on 2 values (mark 30%); the change is 98% off. This missed our marks. Whether the dopants with which one lab found a high remanent polarisation (Y, La, Sr, Ba, Nd, Sm and Er) favour polar over monoclinic HfO2, at 6.25%, more than those with a low one (Al, Ga, In, Mg, Co and Ni): 42 of 42 pairs go the right way. This met our marks. The order within either group wasn't tested. Which way HfO2's phases move with more Y, Sr, Ba, Mg or Ce, against experiment: 5 of 6 go the right way. This met our marks. The wrong one is Mg's."], "members": [{"member": "n = 0 (Zr32O64)", "r²SCAN+rVV10": 0.0, "r²SCAN": 0.0, "PBEsol": 0.0, "LDA": 0.0, "HSE06": 0.0, "RPA@r²SCAN": 0.0}, {"member": "n = 1 (Zr31SrO63)", "r²SCAN+rVV10": 0.0, "r²SCAN": 0.0, "PBEsol": 0.0, "LDA": 0.0, "HSE06": 0.0}, {"member": "n = 2 (Zr30Sr2O62)", "r²SCAN+rVV10": 0.0, "r²SCAN": 0.0, "PBEsol": 0.0, "LDA": 0.0, "HSE06": 0.0}], "agreement": {"margin": 2.0, "all methods": {"on_each_member's_sign": {"agree": 0, "disagree": 0, "too_close_to_tell": 3}, "on_each_pair's_order": {"agree": 0, "disagree": 0, "too_close_to_tell": 3}}, "r²SCAN against r²SCAN+rVV10": {"on_each_member's_sign": {"agree": 0, "disagree": 0, "too_close_to_tell": 3}, "on_each_pair's_order": {"agree": 0, "disagree": 0, "too_close_to_tell": 3}, "mean_difference": 0.0, "mean_absolute_difference_as_percent_of_the_mean_size": null, "mean_absolute_difference_in_changes_between_members_as_percent_of_their_mean_size": null}, "PBEsol against r²SCAN+rVV10": {"on_each_member's_sign": {"agree": 0, "disagree": 0, "too_close_to_tell": 3}, "on_each_pair's_order": {"agree": 0, "disagree": 0, "too_close_to_tell": 3}, "mean_difference": 0.0, "mean_absolute_difference_as_percent_of_the_mean_size": null, "mean_absolute_difference_in_changes_between_members_as_percent_of_their_mean_size": null}, "LDA against r²SCAN+rVV10": {"on_each_member's_sign": {"agree": 0, "disagree": 0, "too_close_to_tell": 3}, "on_each_pair's_order": {"agree": 0, "disagree": 0, "too_close_to_tell": 3}, "mean_difference": 0.0, "mean_absolute_difference_as_percent_of_the_mean_size": null, "mean_absolute_difference_in_changes_between_members_as_percent_of_their_mean_size": null}, "HSE06 against r²SCAN+rVV10": {"on_each_member's_sign": {"agree": 0, "disagree": 0, "too_close_to_tell": 3}, "on_each_pair's_order": {"agree": 0, "disagree": 0, "too_close_to_tell": 3}, "mean_difference": 0.0, "mean_absolute_difference_as_percent_of_the_mean_size": null, "mean_absolute_difference_in_changes_between_members_as_percent_of_their_mean_size": null}}}, {"quantity": "the polar phase's gap, in eV", "methods_and_checks": ["DFT, from structures that the learned potential PET-MAD proposed. Each semilocal functional has its own relaxations, and any other method is a single point on those of r²SCAN+rVV10. A film is a bulk cell, strained from its own composition's stress-free polar phase. The gap counts a defect's level. The nearest checks against measurements follow. The HSE06 gap, against a film of Hf0.5Zr0.5O2: 6% too high on 1 value (mark 10%). This met our marks."], "members": [{"member": "n = 0 (Zr32O64)", "r²SCAN+rVV10": 4.4, "r²SCAN": 4.4, "PBEsol": 3.87, "LDA": 3.9, "HSE06": 5.52, "G₀W₀@r²SCAN": 5.76}, {"member": "n = 1 (Zr31SrO63)", "r²SCAN+rVV10": 3.96, "r²SCAN": 4.0, "PBEsol": 3.52, "LDA": 3.49, "HSE06": 5.07}, {"member": "n = 2 (Zr30Sr2O62)", "r²SCAN+rVV10": 3.94, "r²SCAN": 3.99, "PBEsol": 3.49, "LDA": 3.46, "HSE06": 5.04}], "agreement": {"margin": 0.03, "all methods": {"on_each_member's_sign": {"agree": 3, "disagree": 0}, "on_each_pair's_order": {"agree": 2, "disagree": 0, "too_close_to_tell": 1}}, "r²SCAN against r²SCAN+rVV10": {"on_each_member's_sign": {"agree": 3, "disagree": 0}, "on_each_pair's_order": {"agree": 2, "disagree": 0, "too_close_to_tell": 1}, "mean_difference": 0.03, "mean_absolute_difference_as_percent_of_the_mean_size": 0.7, "mean_absolute_difference_in_changes_between_members_as_percent_of_their_mean_size": 10.9}, "PBEsol against r²SCAN+rVV10": {"on_each_member's_sign": {"agree": 3, "disagree": 0}, "on_each_pair's_order": {"agree": 2, "disagree": 0, "too_close_to_tell": 1}, "mean_difference": -0.473, "mean_absolute_difference_as_percent_of_the_mean_size": 11.5, "mean_absolute_difference_in_changes_between_members_as_percent_of_their_mean_size": 19.6}, "LDA against r²SCAN+rVV10": {"on_each_member's_sign": {"agree": 3, "disagree": 0}, "on_each_pair's_order": {"agree": 2, "disagree": 0, "too_close_to_tell": 1}, "mean_difference": -0.483, "mean_absolute_difference_as_percent_of_the_mean_size": 11.8, "mean_absolute_difference_in_changes_between_members_as_percent_of_their_mean_size": 6.5}, "HSE06 against r²SCAN+rVV10": {"on_each_member's_sign": {"agree": 3, "disagree": 0}, "on_each_pair's_order": {"agree": 2, "disagree": 0, "too_close_to_tell": 1}, "mean_difference": 1.11, "mean_absolute_difference_as_percent_of_the_mean_size": 27.1, "mean_absolute_difference_in_changes_between_members_as_percent_of_their_mean_size": 4.3}}}, {"quantity": "the barrier to uniform reversal by the tetragonal structure, in meV per formula unit", "methods_and_checks": ["DFT, from structures that the learned potential PET-MAD proposed. Each semilocal functional has its own relaxations, and any other method is a single point on those of r²SCAN+rVV10. A film is a bulk cell, strained from its own composition's stress-free polar phase. A barrier is its top over the starting state, so it leaves out the larger climb from any lower structure on the way. Barriers have no measured values. The nearest checks against measurements follow, for r²SCAN+rVV10. The steepest slope of a uniform reversal's energy against its polarisation, on the route where it's least, against the coercive fields along c of (111) HfO2 films with Ce, Y or Zr: 7.7 times as large on 5 values (mark 50%). This missed our marks. Films switch by nuclei and moving walls."], "members": [{"member": "n = 0 (Zr32O64)", "r²SCAN+rVV10": 44.1, "r²SCAN": 42.4, "PBEsol": 43.7, "LDA": 42.1, "HSE06": 42.5, "RPA@r²SCAN": 48.1}, {"member": "n = 1 (Zr31SrO63)", "note": "Its own record lists a doubt. In r²SCAN the band by the tetragonal structure settled on another way than in r²SCAN+rVV10, so its top (41.9 meV per formula unit) isn't counted as this route's barrier.", "r²SCAN+rVV10": 38.9, "PBEsol": 37.1, "LDA": 35.1, "HSE06": 35.5}, {"member": "n = 2 (Zr30Sr2O62)", "note": "No value, as the reversed state relaxed to a structure nearer to the tetragonal phase."}], "agreement": {"margin": 2.0, "all methods": {"on_each_member's_sign": {"agree": 2, "disagree": 0}, "on_each_pair's_order": {"agree": 1, "disagree": 0}}, "PBEsol against r²SCAN+rVV10": {"on_each_member's_sign": {"agree": 2, "disagree": 0}, "on_each_pair's_order": {"agree": 1, "disagree": 0}, "mean_difference": -1.1, "mean_absolute_difference_as_percent_of_the_mean_size": 2.7, "mean_absolute_difference_in_changes_between_members_as_percent_of_their_mean_size": 26.9}, "LDA against r²SCAN+rVV10": {"on_each_member's_sign": {"agree": 2, "disagree": 0}, "on_each_pair's_order": {"agree": 1, "disagree": 0}, "mean_difference": -2.9, "mean_absolute_difference_as_percent_of_the_mean_size": 7.0, "mean_absolute_difference_in_changes_between_members_as_percent_of_their_mean_size": 34.6}, "HSE06 against r²SCAN+rVV10": {"on_each_member's_sign": {"agree": 2, "disagree": 0}, "on_each_pair's_order": {"agree": 1, "disagree": 0}, "mean_difference": -2.5, "mean_absolute_difference_as_percent_of_the_mean_size": 6.0, "mean_absolute_difference_in_changes_between_members_as_percent_of_their_mean_size": 34.6}}}, {"quantity": "the barrier to uniform reversal across the cation planes, in meV per formula unit", "methods_and_checks": ["DFT, from structures that the learned potential PET-MAD proposed. Each semilocal functional has its own relaxations, and any other method is a single point on those of r²SCAN+rVV10. A film is a bulk cell, strained from its own composition's stress-free polar phase. A barrier is its top over the starting state, so it leaves out the larger climb from any lower structure on the way. Barriers have no measured values. The nearest checks against measurements follow, for r²SCAN+rVV10. The steepest slope of a uniform reversal's energy against its polarisation, on the route where it's least, against the coercive fields along c of (111) HfO2 films with Ce, Y or Zr: 7.7 times as large on 5 values (mark 50%). This missed our marks. Films switch by nuclei and moving walls."], "members": [{"member": "n = 0 (Zr32O64)", "r²SCAN+rVV10": 131.6, "r²SCAN": 145.5, "PBEsol": 137.2, "LDA": 133.0, "HSE06": 166.8, "RPA@r²SCAN": 146.4}, {"member": "n = 1 (Zr31SrO63)", "r²SCAN+rVV10": 130.6, "r²SCAN": 142.5, "PBEsol": 135.1, "LDA": 132.7, "HSE06": 161.9}, {"member": "n = 2 (Zr30Sr2O62)", "r²SCAN+rVV10": 120.5, "r²SCAN": 129.7, "PBEsol": 122.9, "LDA": 122.6, "HSE06": 145.6}], "agreement": {"margin": 2.0, "all methods": {"on_each_member's_sign": {"agree": 3, "disagree": 0}, "on_each_pair's_order": {"agree": 2, "disagree": 0, "too_close_to_tell": 1}}, "r²SCAN against r²SCAN+rVV10": {"on_each_member's_sign": {"agree": 3, "disagree": 0}, "on_each_pair's_order": {"agree": 2, "disagree": 0, "too_close_to_tell": 1}, "mean_difference": 11.7, "mean_absolute_difference_as_percent_of_the_mean_size": 9.1, "mean_absolute_difference_in_changes_between_members_as_percent_of_their_mean_size": 42.3}, "PBEsol against r²SCAN+rVV10": {"on_each_member's_sign": {"agree": 3, "disagree": 0}, "on_each_pair's_order": {"agree": 2, "disagree": 0, "too_close_to_tell": 1}, "mean_difference": 4.17, "mean_absolute_difference_as_percent_of_the_mean_size": 3.3, "mean_absolute_difference_in_changes_between_members_as_percent_of_their_mean_size": 28.8}, "LDA against r²SCAN+rVV10": {"on_each_member's_sign": {"agree": 3, "disagree": 0}, "on_each_pair's_order": {"agree": 2, "disagree": 0, "too_close_to_tell": 1}, "mean_difference": 1.87, "mean_absolute_difference_as_percent_of_the_mean_size": 1.5, "mean_absolute_difference_in_changes_between_members_as_percent_of_their_mean_size": 6.3}, "HSE06 against r²SCAN+rVV10": {"on_each_member's_sign": {"agree": 3, "disagree": 0}, "on_each_pair's_order": {"agree": 2, "disagree": 0, "too_close_to_tell": 1}, "mean_difference": 30.5, "mean_absolute_difference_as_percent_of_the_mean_size": 23.9, "mean_absolute_difference_in_changes_between_members_as_percent_of_their_mean_size": 91.0}}}, {"quantity": "the barrier on the lowest free path found, in meV per formula unit", "methods_and_checks": ["DFT, from structures that the learned potential PET-MAD proposed. Each semilocal functional has its own relaxations, and any other method is a single point on those of r²SCAN+rVV10. A film is a bulk cell, strained from its own composition's stress-free polar phase. A barrier is its top over the starting state, so it leaves out the larger climb from any lower structure on the way. On a free path the rows of atoms needn't reverse in step, so its barrier depends on the cell's size. The main method is r²SCAN+rVV10. The other methods have only the saddle that is highest in the main one. Barriers have no measured values. The nearest checks against measurements follow, for r²SCAN+rVV10. The steepest slope of a uniform reversal's energy against its polarisation, on the route where it's least, against the coercive fields along c of (111) HfO2 films with Ce, Y or Zr: 7.7 times as large on 5 values (mark 50%). This missed our marks. Films switch by nuclei and moving walls."], "members": [{"member": "n = 0 (Zr32O64)", "r²SCAN+rVV10": 33.6, "r²SCAN": 34.6, "PBEsol": 30.7, "LDA": 32.9, "HSE06": 37.9}, {"member": "n = 1 (Zr31SrO63)", "r²SCAN+rVV10": 32.0, "r²SCAN": 32.1, "PBEsol": 28.6, "LDA": 31.7, "HSE06": 34.6}, {"member": "n = 2 (Zr30Sr2O62)", "note": "Not every route had a reversed state to search towards.", "r²SCAN+rVV10": 23.8, "r²SCAN": 29.2, "PBEsol": 26.0, "LDA": 24.5, "HSE06": 35.2}], "agreement": {"margin": 2.0, "all methods": {"on_each_member's_sign": {"agree": 3, "disagree": 0}, "on_each_pair's_order": {"agree": 1, "disagree": 0, "too_close_to_tell": 2}}, "r²SCAN against r²SCAN+rVV10": {"on_each_member's_sign": {"agree": 3, "disagree": 0}, "on_each_pair's_order": {"agree": 2, "disagree": 0, "too_close_to_tell": 1}, "mean_difference": 2.17, "mean_absolute_difference_as_percent_of_the_mean_size": 7.3, "mean_absolute_difference_in_changes_between_members_as_percent_of_their_mean_size": 54.1}, "PBEsol against r²SCAN+rVV10": {"on_each_member's_sign": {"agree": 3, "disagree": 0}, "on_each_pair's_order": {"agree": 2, "disagree": 0, "too_close_to_tell": 1}, "mean_difference": -1.37, "mean_absolute_difference_as_percent_of_the_mean_size": 9.5, "mean_absolute_difference_in_changes_between_members_as_percent_of_their_mean_size": 57.1}, "LDA against r²SCAN+rVV10": {"on_each_member's_sign": {"agree": 3, "disagree": 0}, "on_each_pair's_order": {"agree": 2, "disagree": 0, "too_close_to_tell": 1}, "mean_difference": -0.1, "mean_absolute_difference_as_percent_of_the_mean_size": 1.9, "mean_absolute_difference_in_changes_between_members_as_percent_of_their_mean_size": 14.3}, "HSE06 against r²SCAN+rVV10": {"on_each_member's_sign": {"agree": 3, "disagree": 0}, "on_each_pair's_order": {"agree": 1, "disagree": 0, "too_close_to_tell": 2}, "mean_difference": 6.1, "mean_absolute_difference_as_percent_of_the_mean_size": 20.5, "mean_absolute_difference_in_changes_between_members_as_percent_of_their_mean_size": 89.8}}}, {"quantity": "the polarisation that reverses by the tetragonal structure, in μC/cm²", "methods_and_checks": ["DFT, from structures that the learned potential PET-MAD proposed. Each semilocal functional has its own relaxations, and any other method is a single point on those of r²SCAN+rVV10. A film is a bulk cell, strained from its own composition's stress-free polar phase. The nearest checks against measurements follow, for r²SCAN+rVV10. The polarisation by the tetragonal route, against spontaneous ones inferred from Y-doped HfO2 films: 12% off on 3 values (mark 20%). This met our marks. That polarisation, against √3 times the remanent one of (111) HfO2 films with Ce, Y or Zr: 2.1 times as large on 5 values (mark 20%); the changes are 46% off; 2 of 2 go the right way. This missed our marks. A remanent value counts only the part of a film that is polar and switches."], "members": [{"member": "n = 0 (Zr32O64)", "r²SCAN+rVV10": 53.7, "r²SCAN": 51.7, "PBEsol": 54.5, "LDA": 56.4}, {"member": "n = 1 (Zr31SrO63)", "r²SCAN+rVV10": 48.1, "r²SCAN": 46.3, "PBEsol": 48.9, "LDA": 50.5}, {"member": "n = 2 (Zr30Sr2O62)", "note": "No value, as the reversed state relaxed to a structure nearer to the tetragonal phase."}], "agreement": {"margin": 0.3, "all methods": {"on_each_member's_sign": {"agree": 2, "disagree": 0}, "on_each_pair's_order": {"agree": 1, "disagree": 0}}, "r²SCAN against r²SCAN+rVV10": {"on_each_member's_sign": {"agree": 2, "disagree": 0}, "on_each_pair's_order": {"agree": 1, "disagree": 0}, "mean_difference": -1.9, "mean_absolute_difference_as_percent_of_the_mean_size": 3.7, "mean_absolute_difference_in_changes_between_members_as_percent_of_their_mean_size": 3.6}, "PBEsol against r²SCAN+rVV10": {"on_each_member's_sign": {"agree": 2, "disagree": 0}, "on_each_pair's_order": {"agree": 1, "disagree": 0}, "mean_difference": 0.8, "mean_absolute_difference_as_percent_of_the_mean_size": 1.6, "mean_absolute_difference_in_changes_between_members_as_percent_of_their_mean_size": 0.0}, "LDA against r²SCAN+rVV10": {"on_each_member's_sign": {"agree": 2, "disagree": 0}, "on_each_pair's_order": {"agree": 1, "disagree": 0}, "mean_difference": 2.55, "mean_absolute_difference_as_percent_of_the_mean_size": 5.0, "mean_absolute_difference_in_changes_between_members_as_percent_of_their_mean_size": 5.4}}}, {"quantity": "the polarisation that reverses across the cation planes, in μC/cm²", "methods_and_checks": ["DFT, from structures that the learned potential PET-MAD proposed. Each semilocal functional has its own relaxations, and any other method is a single point on those of r²SCAN+rVV10. A film is a bulk cell, strained from its own composition's stress-free polar phase. The nearest checks against measurements follow, for r²SCAN+rVV10. The polarisation by the tetragonal route, against spontaneous ones inferred from Y-doped HfO2 films: 12% off on 3 values (mark 20%). This met our marks. That polarisation, against √3 times the remanent one of (111) HfO2 films with Ce, Y or Zr: 2.1 times as large on 5 values (mark 20%); the changes are 46% off; 2 of 2 go the right way. This missed our marks. A remanent value counts only the part of a film that is polar and switches."], "members": [{"member": "n = 0 (Zr32O64)", "r²SCAN+rVV10": 66.4, "r²SCAN": 67.8, "PBEsol": 66.2, "LDA": 66.1}, {"member": "n = 1 (Zr31SrO63)", "r²SCAN+rVV10": 64.5, "r²SCAN": 65.9, "PBEsol": 64.6, "LDA": 64.6}, {"member": "n = 2 (Zr30Sr2O62)", "r²SCAN+rVV10": 62.2, "r²SCAN": 63.5, "PBEsol": 62.5, "LDA": 62.7}], "agreement": {"margin": 0.3, "all methods": {"on_each_member's_sign": {"agree": 3, "disagree": 0}, "on_each_pair's_order": {"agree": 3, "disagree": 0}}, "r²SCAN against r²SCAN+rVV10": {"on_each_member's_sign": {"agree": 3, "disagree": 0}, "on_each_pair's_order": {"agree": 3, "disagree": 0}, "mean_difference": 1.37, "mean_absolute_difference_as_percent_of_the_mean_size": 2.1, "mean_absolute_difference_in_changes_between_members_as_percent_of_their_mean_size": 2.4}, "PBEsol against r²SCAN+rVV10": {"on_each_member's_sign": {"agree": 3, "disagree": 0}, "on_each_pair's_order": {"agree": 3, "disagree": 0}, "mean_difference": 0.0667, "mean_absolute_difference_as_percent_of_the_mean_size": 0.3, "mean_absolute_difference_in_changes_between_members_as_percent_of_their_mean_size": 11.9}, "LDA against r²SCAN+rVV10": {"on_each_member's_sign": {"agree": 3, "disagree": 0}, "on_each_pair's_order": {"agree": 3, "disagree": 0}, "mean_difference": 0.1, "mean_absolute_difference_as_percent_of_the_mean_size": 0.5, "mean_absolute_difference_in_changes_between_members_as_percent_of_their_mean_size": 19.0}}}]}